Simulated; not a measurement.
{"formula": "NiPd14Pt", "space_group": "Amm2", "property": "electric field gradients and quadrupole couplings", "method": {"name": "r²SCAN", "program": "our DFT code", "known_error": "These runs use our DFT code's usual PAW data, as the ground state did."}, "notes": ["The gradients are for atoms at rest. Vzz is the tensor's principal value of largest size. A coupling is the size of eQVzz/h, for the isotope's tabulated quadrupole moment Q (Stone, IAEA, INDC(NDS)-0833, 2021). A site's number counts its element's sites in the structure's order.", "Spin–orbit coupling is left out, which can move the gradients at and beside Pt. In our tests it moved some heavy elements' by next to nothing, and Bi's in Bi₂Se₃ by over half.", "We haven't compared a gradient at Pt with measurement, so the known error doesn't cover it.", "The gradients are those of the magnetic state, whose order, uneven filling of the orbitals or slight distortion can give a site a gradient or an asymmetry that the structure's symmetry forbids. Where it makes a site's atoms differ, the largest is given. An NQR line leaves out the hyperfine field of that order, which would split it.", "The remaining notes are on the crystal's structure and ground state.", "r²SCAN can give a metal moments that are too large, or that the real one lacks, and can choose the wrong order."], "caution": "Some of these results are doubtful; see the notes after them.", "structure": {"cell": {"a": 9.051, "b": 5.494, "c": 9.534}, "sites": [["Ni", "2a", 0, 0, 0], ["Pd", "2b", 0.5, 0, 0.1648], ["Pd", "2b", 0.5, 0, 0.6648], ["Pd", "4c", 0.2476, 0, 0.8334], ["Pd", "4c", 0.2501, 0, 0.3323], ["Pd", "4d", 0, 0.2493, 0.2498], ["Pd", "4e", 0.5, 0.2493, 0.9152], ["Pd", "8f", 0.2458, 0.2483, 0.0812], ["Pt", "2a", 0, 0, 0.4989]], "relaxed_in": "r²SCAN", "starting_structure": "a calculated one from the Alexandria database"}, "values": {"sites": {"Ni": {"Vzz_1e21_V_per_m2": -1.17, "asymmetry": 0.75, "isotope": "61Ni", "quadrupole_coupling_size_MHz": 4.56, "highest_NQR_line_MHz": 2.49}, "Pd1": {"Vzz_1e21_V_per_m2": -0.74, "asymmetry": 0.37, "isotope": "105Pd", "quadrupole_coupling_size_MHz": 11.8, "highest_NQR_line_MHz": 3.44}, "Pd2": {"Vzz_1e21_V_per_m2": -0.62, "asymmetry": 0.47, "isotope": "105Pd", "quadrupole_coupling_size_MHz": 9.9, "highest_NQR_line_MHz": 2.85}, "Pd3": {"Vzz_1e21_V_per_m2": -0.7, "asymmetry": 0.75, "isotope": "105Pd", "quadrupole_coupling_size_MHz": 11.2, "highest_NQR_line_MHz": 3.09}, "Pd4": {"Vzz_1e21_V_per_m2": -1.31, "asymmetry": 0.37, "isotope": "105Pd", "quadrupole_coupling_size_MHz": 20.9, "highest_NQR_line_MHz": 6.12}, "Pd5": {"Vzz_1e21_V_per_m2": 1.14, "asymmetry": 0.32, "isotope": "105Pd", "quadrupole_coupling_size_MHz": 18.3, "highest_NQR_line_MHz": 5.37}, "Pd6": {"Vzz_1e21_V_per_m2": 0.62, "asymmetry": 0.87, "isotope": "105Pd", "quadrupole_coupling_size_MHz": 9.94, "highest_NQR_line_MHz": 2.69}, "Pd7": {"Vzz_1e21_V_per_m2": -0.83, "asymmetry": 0.58, "isotope": "105Pd", "quadrupole_coupling_size_MHz": 13.3, "highest_NQR_line_MHz": 3.77}, "Pt": {"Vzz_1e21_V_per_m2": 1.74, "asymmetry": 0.77, "Vzz_axis": "along b (towards a neighbouring Ni)"}}}, "ground_state": {"method": "r²SCAN", "program": "our DFT code", "energy_above_hull_meV_per_atom": 25, "magnetic_order": "ferromagnetic"}, "notes_on_the_results": {"notes": ["By Löwdin's projections in our DFT code, Pt's d orbitals hold 8.99 electrons, and dxy + dx²−y² − (dxz + dyz)/2 − dz² is −0.04, with z along the axis of Vzz. These counts move charge from anions to cations, so they compare only between sites with like neighbours, and to about 0.03 electron. A positive imbalance makes Vzz more positive, but uneven p orbitals, which aren't counted, often outweigh it.", "The gradient at Pd1, Pd2, Pd3, Pd4, Pd5, Pd6, Pd7 and Pt is what is left of large parts that cancel. In our repeats of gradients over 0.3 × 10²¹ V/m² that passed our other checks, our DFT code's and VASP's sizes differed by over a quarter at 3 of 36 sites of Pd.", "The gradient at Ni is less sure than the known error says. In our repeats of gradients over 0.3 × 10²¹ V/m² that passed our other checks, our DFT code's and VASP's sizes differed by over a quarter at 17 of 48 sites of Ni, against 4% of the sites of most other elements.", "At Ni, Pd1, Pd2, Pd3, Pd4, Pd5, Pd6 and Pd7, a coarser mesh of k-points may change the gradient by up to a quarter, or by 0.04 × 10²¹ V/m² where it is small.", "Where the asymmetry is near 1, Vzz's sign and axis say little."]}, "run_times": {"this_property": ["Our DFT code, r²SCAN single point with electric field gradients (16 atoms, 768 k-points, spin-polarised): 7.3 min on 16 vCPUs (Intel Xeon).", "Our DFT code, r²SCAN single point with electric field gradients on a coarser k-mesh as a check (16 atoms, 384 k-points, spin-polarised): 5.0 min on 16 vCPUs (Intel Xeon).", "Our DFT code, r²SCAN single point (16 atoms, 1,008 k-points, spin-polarised): 12 min on 16 vCPUs (Intel Xeon).", "Together these used 6.5 vCPU-hours."]}}